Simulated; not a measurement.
{"formula": "CoInSn2Te", "space_group": "P4/mmm", "property": "band gap", "method": {"name": "HSE06, without phonons or spin–orbit coupling, but for the values that name the coupling", "program": "dft", "known_error": "In our tests HSE06 closed several narrow gaps, of up to 0.3 eV, and an optical one of 0.75 eV. A zero can also be false where the real crystal has a lower symmetry."}, "notes": ["The calculation keeps the crystal's symmetry, so it could miss a gap that needs orbitals or charges to order, or atoms to pair.", "The remaining notes are on the crystal's structure and ground state.", "r²SCAN puts the magnetic metals Cr, Fe and Co too low in energy beside many of their compounds, so this crystal's energy above the hull may be too high."], "structure": {"cell": {"a": 4.908, "c": 5.029}, "sites": [["Co", "1a", 0, 0, 0], ["In", "1b", 0, 0, 0.5], ["Sn", "2f", 0, 0.5, 0], ["Te", "1d", 0.5, 0.5, 0.5]], "relaxed_in": "r²SCAN+rVV10", "starting_structure": "a calculated one from the Alexandria database"}, "values": {"band_gap_eV": 0.0, "band_gap_with_spin_orbit_eV": 0.0}, "ground_state": {"method": "r²SCAN+rVV10", "program": "dft", "energy_above_hull_meV_per_atom": 113, "band_gap_eV": 0.0, "band_gap_with_spin_orbit_eV": 0.0, "magnetic_order": "none"}, "notes_on_the_results": {"notes": ["The valence and conduction bands overlap, by at least 0.38 eV.", "When HSE06 is made self-consistent with spin–orbit coupling, any gap is still under 0.05 eV."]}, "run_times": {"this_property": ["HSE06 single point with band energies (5 atoms, 128 k-points, bands at 9 k-points): 16 s on 16 vCPUs (Intel Xeon).", "HSE06 single point (5 atoms, 128 k-points): 11 s on 16 vCPUs (Intel Xeon).", "HSE06+SOC single point with band energies (5 atoms, 128 k-points, bands at 4 k-points): 4.0 min on 16 vCPUs (Intel Xeon).", "Together these used 71 vCPU-minutes."]}}